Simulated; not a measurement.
{"formula": "BaRhIrO6", "space_group": "P312", "property": "surface energy and work function", "of": {"face": "(1 0 -1 1)", "terminations": ["2 O, with Rh at 0.48 Å beneath it as cut", "2 O, with Ir at 0.47 Å beneath it as cut"]}, "method": {"name": "r²SCAN on a slab", "program": "dft", "known_error": "In our r²SCAN tests, work functions were 0.2 eV too low on average and up to 0.7 (37 faces of 16 crystals), and five elements' mean surface energies within 21% of measurement; compounds' are untested."}, "notes": ["The surface stress is rough: in our test on one face of a metal, it went from 0.8 to 1.9 N/m with the mesh and the thickness.", "The cut breaks 5.3 Ba–O (2.69 Å), 2.6 Ir–O (1.93 Å) and 2.6 Rh–O (1.96 Å) bonds per nm², for the two new faces together.", "The slab's two sides differ, so its energy and stress are their means, and any pair of numbers is in the order of the terminations.", "The slab is bare and stoichiometric. A learned potential (PET-OMat) chose its cut and starting positions, from which r²SCAN relaxed it, with its middle held. A reconstruction may have been missed, and no other thickness was tried.", "The values leave out spin–orbit coupling."], "values": {"mean_surface_energy_J_per_m2": 0.81, "work_function_eV": [5.2, 5.32], "mean_tensile_surface_stress_averaged_over_directions_N_per_m": 0.2, "outer_atoms_move_out_from_slab_middle_A": [{"O": -0.06}, {"O": {"least": -0.04, "greatest": 0.52}}]}, "structure": {"cell": {"a": 5.274, "c": 5.566}, "sites": [["Ba", "1a", 0, 0, 0], ["Rh", "1d", "1/3", "2/3", 0.5], ["Ir", "1f", "2/3", "1/3", 0.5], ["O", "6l", 0.3977, 0.0048, 0.6935]], "relaxed_in": "r²SCAN", "starting_structure": "a calculated one from the Alexandria database", "slab": {"atoms": 27, "thickness_A": 10.6, "surface_cell": {"a": 5.27, "b": 7.67, "gamma": 69.9}}}, "ground_state": {"method": "r²SCAN", "program": "dft", "energy_above_hull_meV_per_atom": 36, "magnetic_order": "none"}, "notes_on_the_results": {"notes": ["The remaining notes are on the crystal's structure and ground state.", "Spin–orbit coupling takes the ground state's density of states at the Fermi level from 0.31 to 0.42 per eV per atom."]}, "run_times": {"this_property": ["The learned potential PET-OMat, first guess at the structure, which DFT may not use (9 atoms): 9 s on 4 vCPUs (AMD EPYC).", "The learned potential PET-OMat, screening and relaxations of candidate slabs, 3 runs (at most 112 atoms): from 93 s (1 face) to 8.1 min (13 faces) on 16 vCPUs (AMD EPYC), summing to 12 min.", "r²SCAN relaxation in a fixed cell, 4 runs (cell with vacuum): from 53 s (27 atoms, 49 k-points, 6 steps) to 2.3 min (54 atoms, 28 k-points, 8 steps) on 16 vCPUs (AMD EPYC), summing to 6.0 min.", "r²SCAN single point, 8 runs: from 37 s (9 atoms, 1,672 k-points) to 1.9 min (54 atoms, 55 k-points, cell with vacuum) on 16 vCPUs (AMD EPYC), summing to 9.5 min.", "Together these used 7.2 vCPU-hours.", "These runs were for 4 cuts of its faces together."]}}